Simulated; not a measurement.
{"formula": "GdIn3", "space_group": "Pm-3m", "property": "an error bar on a formation energy", "method": {"name": "BEEF-vdW's ensemble, starting from the crystal as relaxed in r²SCAN", "program": "VASP 6.6.1", "settings": {"compare": "elements"}, "run_in": "BEEF-vdW", "as_run": ["Energies in BEEF-vdW, by VASP. Each spread is one standard deviation over its ensemble of functionals, with the structures and densities held.", "The crystal was relaxed again in BEEF-vdW, from its ground state's magnetic order, and its volume grew by 5.2%."], "by_quantity": ["formation energy: BEEF-vdW, with its ensemble's spread"], "in_general": "The crystal, its elements and competing phases are relaxed in BEEF-vdW, which has an ensemble of variants (Wellendorff et al., 2012). All variants are GGAs with the same dispersion, so their spread misses shared errors. Of our 124 nonmagnetic compounds, 65% had a measured enthalpy within one spread. BEEF-vdW's formation enthalpies averaged 0.18 eV per atom too shallow for insulators, 0.12 for carbides, nitrides and borides, and about right for intermetallics. VASP gives the energies, their parts, forces and stresses, and ASE makes the ensemble's members from the parts. Our own scripts step the structures to their minima, take differences between phases, and work out the members' spread and shares."}, "notes": ["Energies in BEEF-vdW, by VASP. Each spread is one standard deviation over its ensemble of functionals, with the structures and densities held.", "It wasn't set against any competing phase.", "All the ensemble's functionals are GGAs, so its spread leaves out what a U or exact exchange would do to d or f electrons with moments. Our 124 test compounds had no moments."], "structure": {"cell": {"a": 4.632}, "sites": [["Gd", "1a", 0, 0, 0], ["In", "3c", 0, 0.5, 0.5]], "relaxed_in": "r²SCAN", "starting_structure": "a calculated one from the Materials Project"}, "values": {"formation_energy_in_BEEF-vdW_in_eV_per_atom": -0.411, "spread_of_the_formation_energy_over_BEEF-vdW's_ensemble_in_eV_per_atom": 0.073}, "notes_on_the_results": {"notes": ["The crystal was relaxed again in BEEF-vdW, from its ground state's magnetic order, and its volume grew by 5.2%.", "Formation energy: −0.411 eV per atom, with a spread of 0.073, from hcp Gd (space group P6_3/mmc, antiferromagnetic in BEEF-vdW, unlike the real metal) and tetragonal In (space group I4/mmm)."], "on_the_method": {"uncertainty_of_the_calculation": {"formation energy": "0.07 eV per atom"}}}, "run_times": {"this_calculation": ["VASP, BEEF-vdW single point, 2 runs (8 atoms, spin-polarised): 50 s (24 k-points, light settings) and 6.4 min (216 k-points) on 16 vCPUs.", "The learned potential PET-OMat, finite-difference Hessian to precondition DFT's relaxation (8 atoms): 9 s on 4 vCPUs (AMD EPYC).", "VASP, BEEF-vdW relaxation (8 atoms, 175 k-points, spin-polarised, 4 steps): 17 min on 16 vCPUs (AMD EPYC).", "VASP, BEEF-vdW single point with its error ensemble, 3 runs: from 24 s (1 atom, 16×16×16 k-mesh) to 7.5 min (8 atoms, 216 k-points, spin-polarised) on 16 vCPUs (AMD EPYC), summing to 11 min.", "Together these used 9.4 vCPU-hours."]}}